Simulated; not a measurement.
{"formula": "GaAl3P4", "space_group": "P-43m", "property": "a dopant's or impurity's charge states, levels and formation energy", "of": {"defect": "Ba on Al's site"}, "series": ["Guests on Al's site in GaAl3P4 (P-43m)", "Ba on Al's site in different crystals"], "results": {"r²SCAN": {"method": {"name": "r²SCAN supercell at one k-point, searched from several starting structures in PBEsol, corrected for its size, and set against HSE06's band edges, with the energies of the states that are stable or nearly so from a larger supercell of 96 atoms", "program": "VASP 6.6.1 for the supercells and the alignment of the band edges, and our DFT code for the host's permittivities, gap in HSE06 and competing phases, with our own scripts for the search, the relaxations and the size correction", "known_error": "As it's run here, 23 levels of single acceptors were 0.20 eV from measured ones on average, or 48% of their mean depth, and mostly too deep. It gave no value for 1 more, which may be the harder ones. The tests of the method as it's run here weren't blind: the calculation, and our rules for which values count, were refined after results on those cases had been seen, though nothing was fitted to them. With earlier builds and no larger supercell, a blind test missed our pass mark on 15 acceptors, whose depths were 0.20 eV from measured ones on average (75% of the mean depth), and mostly too large. Localised holes have come out as much as 0.8 eV too deep, which for Zn in Ga₂O₃ was 108% of the measured depth. Formation energies were checked only for 8 interstitial 3d metals in Si, and were 0.43 eV (16%) from measured ones on average, and mostly too low.", "formation_energies": "They are VASP's, all raised by 0.01 eV, which is our DFT code's difference from it on single points at a charge of −1, each with its own elements. That is because VASP's PAW files here are lighter."}, "values": {"host_band_gap_in_HSE06_eV": 2.31, "stable_charges": [0, -1], "further_charges_may_be_stable": true, "transition_levels": [{"charges": "0/-1", "rests_on": "the carrier's orbital in the distorted cell without it, which avoids self-interaction", "above_valence_band_eV": 1.18, "below_conduction_band_eV": 1.12, "kind": "hole localised at the defect"}], "formation_energy_with_fermi_level_at_valence_band_top_eV": {"0": 4.03, "-1": 5.21}, "formation_energy_with_fermi_level_in_mid_gap_eV": 4.03, "growth_for_these_energies": {"favours_the_defect": "most", "chemical_potentials_from_elements_at_0_K_eV": {"Ba": -2.41, "Al": -1.19}, "in_equilibrium_with": ["solid AlP from the Materials Project", "solid BaP₃ from the Materials Project", "solid Ba₃Al₃P₅ from the Materials Project"]}, "unpaired_electrons": {"0": 1, "-1": 0}, "capture_of_a_carrier": {"charge_before": 0, "captures": "electron", "zero_phonon_line_eV": 1.12, "relaxation_energy_eV": 0.24, "mean_phonon_energy_meV": 34, "huang_rhys_factor": null, "classical_barrier_to_nonradiative_capture_eV": 0.81, "emission_peak_if_radiative_eV": 0.88, "emission_width_at_300_K_eV": 0.28}}, "bader_charges": {"method": "Bader's partition of r²SCAN's density in our DFT code, on VASP's structures and spins, in units of e. They are usually much smaller than formal charges.", "by_the_cell's_charge": {"−1": {"guest": 1.29, "atom_that_it_replaces": 2.21, "nearest_neighbours": [{"element": "P", "count": 4, "mean_charge": -1.8, "in_the_perfect_crystal": -1.89}]}}}, "second_code": {"method": "Our DFT code repeated the stable states in r²SCAN as single points on VASP's structures and spins, with its own PAW files and its own energies of the elements. It then searched each for a lower electronic state, with the spin free and the atoms held. The structures, the band edges, any change in a larger supercell and any hydrogen-like estimate are taken from the first calculation, so those aren't checked. For a localised carrier only the closed shell at its structure was repeated, since its energy is taken from that.", "levels_above_valence_band": {"(0/−1)": {"VASP_eV": 1.18, "dft_eV": 1.17, "difference_as_percent_of_the_gap": -0.4}}, "formation_energy_from_the_elements_in_mid_gap": {"VASP_eV": 2.8, "dft_eV": 2.8, "difference_as_percent": 0.3}, "search_by_charge": {"−1": "It found no state more than 0.05 eV lower."}}}, "HSE06": {"method": {"name": "HSE06 supercell at one k-point, with the atoms relaxed from where r²SCAN left them after a search in PBEsol, and corrected for its size, with r²SCAN's changes of energy in a larger supercell of 96 atoms", "program": "Our DFT code, after the semilocal runs in VASP 6.6.1, with our own scripts for the search, the relaxations and the size correction", "known_error": "As it's run here, 22 levels of single acceptors were 0.12 eV from measured ones on average, or 29% of their mean depth. It gave no value for 2 more, which may be the harder ones. The tests of the method as it's run here weren't blind: the calculation, and our rules for which values count, were refined after results on those cases had been seen, though nothing was fitted to them. It usually binds a localised hole less deeply than the study in r²SCAN does."}, "values": {"host_band_gap_eV": 2.31, "stable_charges": [2, 1, 0, -1], "further_charges_may_be_stable": true, "transition_levels": [{"charges": "+2/+1", "above_valence_band_eV": 0.27, "below_conduction_band_eV": 2.03}, {"charges": "+1/0", "above_valence_band_eV": 0.52, "below_conduction_band_eV": 1.79}, {"charges": "0/-1", "above_valence_band_eV": 1.05, "below_conduction_band_eV": 1.25}], "capture_of_a_carrier": {"charge_before": 0, "captures": "electron", "zero_phonon_line_eV": 1.25, "relaxation_energy_eV": 0.25, "mean_phonon_energy_meV": 36, "huang_rhys_factor": null, "classical_barrier_to_nonradiative_capture_eV": 1.01, "emission_peak_if_radiative_eV": 1.0, "emission_width_at_300_K_eV": 0.29}}}, "DD-RSH-CAM": {"method": {"name": "DD-RSH-CAM supercell at one k-point, with the atoms relaxed from where r²SCAN left them after a search in PBEsol, and corrected for its size, with r²SCAN's changes of energy in a larger supercell of 96 atoms", "program": "Our DFT code, after the semilocal runs in VASP 6.6.1, with our own scripts for the search, the relaxations and the size correction", "known_error": "As it's run here, 20 levels of single acceptors were 0.53 eV from measured ones on average, or 122% of their mean depth, and mostly too deep. We count that as a miss. It gave no value for 4 more, which may be the harder ones. The tests of the method as it's run here weren't blind: the calculation, and our rules for which values count, were refined after results on those cases had been seen, though nothing was fitted to them. Localised holes have come out over 1 eV too deep, which for Li in MgO is over 150% of the measured depth."}, "values": {"host_band_gap_eV": 2.46, "stable_charges": [2, 1, 0, -1], "further_charges_may_be_stable": true, "transition_levels": [{"charges": "+2/+1", "above_valence_band_eV": 0.36, "below_conduction_band_eV": 2.1}, {"charges": "+1/0", "above_valence_band_eV": 0.64, "below_conduction_band_eV": 1.82}, {"charges": "0/-1", "above_valence_band_eV": 1.18, "below_conduction_band_eV": 1.28}], "capture_of_a_carrier": {"charge_before": 0, "captures": "electron", "zero_phonon_line_eV": 1.28, "relaxation_energy_eV": 0.26, "mean_phonon_energy_meV": 28, "huang_rhys_factor": 9.1, "classical_barrier_to_nonradiative_capture_eV": 1.01, "emission_peak_if_radiative_eV": 1.02, "emission_width_at_300_K_eV": 0.29}}}}, "agreement": "The functionals r²SCAN, HSE06 and DD-RSH-CAM agree that this defect can turn negative (an acceptor level), but not on whether it can also turn positive (a donor level): in r²SCAN it is stable at a charge of 0 and −1; in HSE06 and DD-RSH-CAM at +2, +1, 0 and −1. A level counts here however deep it is, and needn't dope the crystal. In r²SCAN a state at a disputed charge isn't counted, so that difference may not be real. Further charges may be stable in each. Of the levels that can be compared, (0/−1) differs most: r²SCAN, HSE06 and DD-RSH-CAM put it 51%, 45% and 48% of the way up their gaps, and differ by 6% of the gap. These results aren't independent: the hybrids start from r²SCAN's structures and spins, or from each other's, and try no other charge, and r²SCAN takes HSE06's band edges.", "formation_energy_from_the_elements_in_mid_gap": {"about": "The guest comes from its element at 0 K, and any atom that it replaces returns to its own, so no compound limits their chemical potentials. The Fermi level is in the middle of HSE06's gap, and each method has its own lowest charge there. The elements have r²SCAN's structures and magnetic orders in each method, but for weak moments and moves worth under 0.05 eV, and any change that r²SCAN found in a larger supercell is added in each. Unless it's noted otherwise, the r²SCAN and rev-vdW-DF2 values are VASP's, shifted by our DFT code's difference from it on single points in r²SCAN. The HSE06 value comes from the same code and supercells as its levels, with no dispersion forces. The rev-vdW-DF2 value comes from single points in VASP on r²SCAN's structures and spins, at each charge within 0.5 eV of the lowest in r²SCAN. HSE06's and rev-vdW-DF2's formation energies haven't been checked against measurements. The charge in mid-gap is 0 in r²SCAN, −1 in HSE06.", "r²SCAN": {"program": "VASP, shifted towards our DFT code", "charge": 0, "energy_eV": 2.8}, "HSE06": {"program": "our DFT code", "charge": -1, "energy_eV": 2.87, "by_charge_with_fermi_level_at_valence_band_top_eV": {"+2": 2.19, "+1": 2.46, "0": 2.98, "−1": 4.03}}, "rev-vdW-DF2": {"no_value": "In r²SCAN the state in mid-gap has a localised carrier that this functional isn't expected to hold, so it wasn't run."}, "agreement": {"on_the_sign": "they agree", "spread_eV": 0.07, "spread_as_percent_of_the_mean_size": 2}}, "explaining_quantities": {"about": "These are for the first supercell, and the charges that came out stable, except those whose energy is only an estimate. Each functional relaxes from the last one's structure, and stops once it's predicted to gain under 8 meV more (16 in r²SCAN, after its first step), so distances may be a few hundredths of an Å off its own minimum, or still the last one's. One k-point can split bonds that should be equal, by as much as 6% for a soft centre in a narrow gap, and so a splitting of that size doesn't show a real distortion. A guest's move off its site may be false too. Orbitals are Kohn–Sham ones at the supercell's one k-point, which misses the band edges, and count from that functional's own valence-band top with no correction for the cell's charge, so they aren't transition levels. The nearest atoms needn't all be bonded.", "host_band_edges_on_r²SCAN's_structure_with_the_mean_potentials_aligned": {"r²SCAN": {"valence_band_top_eV": 0.0, "conduction_band_bottom_eV": 1.94}, "HSE06": {"valence_band_top_eV": -0.29, "conduction_band_bottom_eV": 2.02}}, "host_static_permittivity_in_r²SCAN_principal_values": [10.0, 10.0, 10.0], "r²SCAN": {"moments_and_shares": "within VASP's atomic spheres", "nearest_atoms_of_the_replaced_atom_Å": {"P": [2.37, 2.37, 2.37, 2.37]}, "by_charge": {"0": {"nearest_atoms_Å": {"P": [2.83, 2.91, 2.91, 2.92]}, "guest_off_its_site_Å": 0.51, "largest_move_of_a_host_atom_Å": 0.97, "percent_of_the_trapped_carrier_on_the_guest": 10}, "-1": {"nearest_atoms_Å": {"P": [2.88, 2.88, 2.94, 2.95]}, "guest_off_its_site_Å": 0.42, "largest_move_of_a_host_atom_Å": 0.74, "the_cell's_moment_μB": 0, "highest_filled_orbital": {"eV": 0.55, "percent_on_the_guest": 10}, "lowest_empty_orbital": {"eV": 2.3, "percent_on_the_guest": 2}}}}, "HSE06": {"moments_and_shares": "Hirshfeld's and Voronoi's, in our DFT code", "nearest_atoms_of_the_replaced_atom_Å": {"P": [2.37, 2.37, 2.37, 2.37]}, "by_charge": {"+2": {"nearest_atoms_Å": {"P": [2.95, 2.97, 2.98, 3.02], "Ga": [3.42], "Al": [3.52, 3.65]}, "guest_off_its_site_Å": 0.85, "largest_move_of_a_host_atom_Å": 1.23, "the_cell's_moment_μB": 1, "moment_on_the_guest_μB": 0.1, "highest_filled_orbital": {"eV": -0.22, "percent_on_the_guest": 6}, "lowest_empty_orbital": {"eV": 0.99, "percent_on_the_guest": 8}}, "+1": {"nearest_atoms_Å": {"P": [2.84, 2.85, 2.99, 2.99], "Ga": [3.54]}, "guest_off_its_site_Å": 0.8, "largest_move_of_a_host_atom_Å": 0.86, "the_cell's_moment_μB": 0, "highest_filled_orbital": {"eV": -0.21, "percent_on_the_guest": 6}, "lowest_empty_orbital": {"eV": 0.99, "percent_on_the_guest": 8}}, "0": {"nearest_atoms_Å": {"P": [2.86, 2.88, 2.89, 2.89]}, "guest_off_its_site_Å": 0.5, "largest_move_of_a_host_atom_Å": 0.99, "the_cell's_moment_μB": 1, "moment_on_the_guest_μB": 0.1, "highest_filled_orbital": {"eV": 0.03, "percent_on_the_guest": 7}, "lowest_empty_orbital": {"eV": 1.13, "percent_on_the_guest": 8}}, "-1": {"nearest_atoms_Å": {"P": [2.87, 2.87, 2.91, 2.92]}, "guest_off_its_site_Å": 0.36, "largest_move_of_a_host_atom_Å": 0.71, "the_cell's_moment_μB": 0, "highest_filled_orbital": {"eV": 0.46, "percent_on_the_guest": 8}, "lowest_empty_orbital": {"eV": 2.71, "percent_on_the_guest": 1}}}}, "DD-RSH-CAM": {"moments_and_shares": "Hirshfeld's and Voronoi's, in our DFT code", "nearest_atoms_of_the_replaced_atom_Å": {"P": [2.37, 2.37, 2.37, 2.37]}, "by_charge": {"+2": {"nearest_atoms_Å": {"P": [2.95, 2.97, 2.98, 3.02], "Ga": [3.42], "Al": [3.52, 3.64]}, "guest_off_its_site_Å": 0.86, "largest_move_of_a_host_atom_Å": 1.23, "the_cell's_moment_μB": 1, "moment_on_the_guest_μB": 0.1, "highest_filled_orbital": {"eV": -0.22, "percent_on_the_guest": 6}, "lowest_empty_orbital": {"eV": 1.18, "percent_on_the_guest": 8}}, "+1": {"nearest_atoms_Å": {"P": [2.84, 2.85, 2.99, 2.99], "Ga": [3.53], "Al": [3.54]}, "guest_off_its_site_Å": 0.82, "largest_move_of_a_host_atom_Å": 0.87, "the_cell's_moment_μB": 0, "highest_filled_orbital": {"eV": -0.21, "percent_on_the_guest": 6}, "lowest_empty_orbital": {"eV": 1.2, "percent_on_the_guest": 8}}, "0": {"nearest_atoms_Å": {"P": [2.82, 2.82, 2.98, 2.98]}, "guest_off_its_site_Å": 0.7, "largest_move_of_a_host_atom_Å": 0.8, "the_cell's_moment_μB": 1, "moment_on_the_guest_μB": 0.08, "highest_filled_orbital": {"eV": 0.28, "percent_on_the_guest": 10}, "lowest_empty_orbital": {"eV": 1.34, "percent_on_the_guest": 7}}, "-1": {"nearest_atoms_Å": {"P": [2.87, 2.87, 2.92, 2.93]}, "guest_off_its_site_Å": 0.37, "largest_move_of_a_host_atom_Å": 0.71, "the_cell's_moment_μB": 0, "highest_filled_orbital": {"eV": 0.48, "percent_on_the_guest": 8}, "lowest_empty_orbital": {"eV": 2.89, "percent_on_the_guest": 1}}}}}, "structure": {"host": {"relaxed_in": "r²SCAN", "relaxed_by": "our DFT code", "cell": {"a": 5.473}, "sites": [["Ga", "1a", 0, 0, 0], ["Al", "3c", 0, 0.5, 0.5], ["P", "4e", 0.2502, 0.2502, 0.2502]], "starting_structure": "an ordered model of a disordered alloy, made by putting other elements into a structure from the Materials Project or the Crystallography Open Database and relaxing it with the learned potential PET-OMat"}, "defect_in_r²SCAN": {"supercell_vectors_Å": [[-5.473, -5.473, 5.473], [-5.473, 5.473, 5.473], [-5.473, 0.0, -10.945]], "the_16_nearest_atoms_from_the_guest_by_charge_Å": {"0": [["P", 1.66, 1.63, 1.61], ["P", -1.84, 1.24, -1.88], ["P", -1.86, -1.89, 1.2], ["P", 1.22, -1.88, -1.87], ["Ga", -0.29, 2.59, 2.56], ["Al", 2.6, -0.31, 2.56], ["Al", 2.61, 2.6, -0.32], ["Al", -3.07, -0.35, 2.42], ["Al", -3.06, 2.47, -0.36], ["Ga", -0.33, -3.1, 2.45], ["Al", 2.48, -0.36, -3.07], ["Ga", -0.3, 2.47, -3.1], ["Al", 2.48, -3.09, -0.37], ["P", -1.61, 1.02, 3.74], ["P", -1.61, 3.8, 1.01], ["P", 3.8, 1.02, -1.62]], "-1": [["P", 1.83, 1.36, 1.76], ["P", -1.78, 1.34, -1.83], ["P", -1.52, -2.02, 1.5], ["P", 1.53, -1.99, -1.55], ["Ga", 0.05, 2.41, 2.79], ["Al", -2.82, 2.41, -0.09], ["Al", 2.85, 2.42, 0.0], ["Ga", -0.01, 2.4, -2.87], ["Al", -2.76, -0.49, 2.71], ["Al", 2.78, -0.48, -2.78], ["Al", 2.83, -0.42, 2.8], ["Al", -2.8, -0.42, -2.87], ["P", -1.33, 3.66, 1.3], ["P", 1.35, 3.66, -1.37], ["Al", -2.76, -3.22, -0.01], ["Ga", -0.01, -3.24, 2.74]]}}}, "notes": {"on all the methods": ["Charges from +3 to −1 were calculated, in a supercell of 48 atoms whose images lie 9.5 Å apart. There, at one mean-value k-point, away from Γ, VASP relaxed 74 defect structures with PBEsol, and then, with r²SCAN, the best at each charge that the defect held. A relaxation stops, often at its first step in the second functional, once it is predicted to gain under 4 meV more in the first or 8 meV in the second (16 after its first step), and that gain is counted. One that runs out of steps may have up to 50 meV left. The size correction (after Kumagai and Oba) uses a static permittivity of 10.0. Of the structures in PBEsol, 44 began from random distortions, at charges of +3, +2, +1, 0 and −1, and two of these came to no usable end. Where PBEsol left other forms near the best there, the lowest few were relaxed in r²SCAN too. Last, five in PBEsol began from the best structure of a nearby charge. That stage found no clearly lower state that is counted. Since the first supercell's size can decide between close structures, two more of them, at charges of 0 and −1, were relaxed in r²SCAN in a larger one too. No clearly lower state came of that.", "Only the nearest neighbours are listed, so longer bonds may be left out.", "Every value leaves out spin–orbit coupling, which in r²SCAN narrows the host's gap by 0.02 eV (1%).", "The host was relaxed with its symmetry kept. On a coarser k-mesh that both codes took, VASP's gap with the supercell's PAW files differs from our DFT code's in HSE06 by +0.003 eV (+0.1%), and in DD-RSH-CAM by +0.009 eV (+0.4%).", "DD-RSH-CAM's share of exact exchange comes from the electronic permittivity in r²SCAN, and wasn't made self-consistent. Fitted to the screening in the random-phase approximation on r²SCAN's bands, its inverse range is 1.24 Å⁻¹.", "The search can still miss a lower structure. In 91 settled defects of a random sample, twelve further random starting structures at each charge that they held lowered the least energy at some Fermi level by over 0.1 eV in 11, in r²SCAN's first supercell. The median of those falls was 0.4 eV (17% of the gap), and the largest 1.9 eV. Counting unstable charges too, 27 of 424 states fell by over 0.1 eV. This record's values include no such further random structures.", "To scale any error here, 0.1 eV is 4.3% of this crystal's gap in HSE06. The tests and other runs of ours that the methods' notes cite mostly used earlier builds of the programs."], "on r²SCAN": ["Aligned by the mean electrostatic potential, HSE06's valence-band top lies 0.29 eV below r²SCAN's, and its conduction-band bottom 0.08 eV above r²SCAN's, whose gap is 1.94 eV with the supercell's settings. Unless it is said below, a deep level stays put while those edges move, so its depth changes by that edge's shift.", "With r²SCAN, VASP also relaxed the states that are stable or nearly so in a larger supercell, of 96 atoms whose images lie 13.4 Å apart, and corrected them likewise. That changed their energies by +0.05 eV at +2, −0.09 eV at +1, +0.20 eV at 0, +0.01 eV at 0 with the hole trapped and +0.17 eV at −1. The results include those changes, while the structures are the first cell's. Any other charge takes the change of the nearest one that was repeated without a trapped carrier. Counting from the valence-band top, the first cell alone gave (+2/+1) at 0.39 eV; (+1/0) at 0.41 eV; (0/−1) at 1.04 eV. A still larger cell might move (0/−1) and the formation energy by up to as much again, either way.", "At the level (0/−1) the hole is localised on a single P (one with 2 Al, 1 Ba and 1 Ga neighbours). Its energy is taken from the orbital that it empties, in the distorted cell with that orbital filled, since r²SCAN would spread it out, and moves with the valence-band top from r²SCAN to HSE06. It isn't known whether the defect can turn positive, since no starting structure put a second hole into the first one's distortion.", "At a charge of −1, it has 4 P at 2.88 to 2.95 Å, where Al had 4 P at 2.37 Å, and lies 0.4 Å off the site, and 2 P atoms have moved 0.7 Å away from the defect's site. At a charge of 0 the defect has the localised hole. 50% of its orbital is on one P, with 10% on one Ba nearby. The P's 2 bonds to Al, of 2.29 Å, lengthen by 0.07 Å, its bond to Ga, of 2.31 Å, lengthens by 0.06 Å, and its bond to Ba, of 2.88 Å, shortens by 0.05 Å.", "These energies put the crystal 3 meV per atom above its competing phases of other formulas, which is within the functional's error, so it is taken as level with them, which narrows the chemical potentials' range or fixes them.", "At a charge of 0 the defect can capture an electron from the conduction-band bottom, which frees 1.12 eV. The atoms then move, by 5.5 amu^½ Å in mass-weighted distance, and give 0.24 eV to phonons, so the emission peaks at 0.88 eV. That relaxation includes its change of +0.04 eV from the first supercell to the larger one in r²SCAN, since that cell changed the two charges' energies unequally. Of the first supercell's 0.20 eV, 0.06 eV is the correction for the cell's size, mostly for the ions' polarisation beyond it. The motion and its forces are only those within the cell. By the forces that set off that motion, the phonons' mean energy is 34 meV. That makes the band 0.21 eV wide at half its height in the cold, and 0.28 eV at 300 K. The two states' parabolas cross 0.81 eV up, which is the classical barrier to capture without light. Any error in HSE06's gap passes into these energies. Stiff modes rule the phonons' mean energy, and far softer ones the atoms' motion, so that Huang–Rhys factor can't be trusted. In our tests of an earlier version of this method in GaN, emission peaks were 0.15 to 0.9 eV too low, or 4 to 26% of its gap.", "At a charge of +1, r²SCAN's own state would be stable. It is left out, since this method can't put a further hole's energy on the same footing as the trapped first one's, so the defect may well turn positive.", "These further numbers aren't settled. States at a charge of +2 and +1 aren't counted, since this method can't put a further, loosely held hole on the same footing as the trapped first one. If they are counted, then by r²SCAN's own states, at +3, +2, +1, 0 and −1, without the trapped one, (+2/+1) lies 0.25 eV above the valence-band top, and (+1/0) lies 0.70 eV above the valence-band top.", "The supercell's shape and volume were held, and the strain around this Ba reaches its images, so the formation energies may be too high or too low.", "The chemical potentials rest on energies at 0 K in r²SCAN, by our DFT code, of the elements, the host and any competing phases, each relaxed within its symmetry and searched for lower magnetic states in small cells. Those phases were picked from lists of known and predicted crystals by earlier calculations and learned potentials' estimates, so one may have been missed. Unmeasured cells that seem to be only the host with a little of the guest weren't counted."], "on HSE06": ["Our DFT code then relaxed the perfect cell and six of the defect's structures in HSE06, on the same lattice. The perfect cell's atoms hardly moved. The valence-band top and the gap of 2.31 eV are HSE06's by our DFT code for the crystal's own cell, whose atoms were relaxed likewise, but on a k-mesh and with its symmetry kept. That hardly changed the gap.", "At each structure's end our DFT code searched for a lower electronic state, with the net spin free. The atoms were held in that search, so it can miss a state that is lower only once they have moved. At a charge of +1 the state that counts is that search's, with opposed moments and no net spin, and lies 0.18 eV below the state with no net spin from which the search began, which is part of its gain on relaxing.", "With r²SCAN, VASP also relaxed the states that are stable or nearly so in a larger supercell, of 96 atoms whose images lie 13.4 Å apart, and corrected them likewise. That changed their energies by +0.05 eV at +2, −0.09 eV at +1, +0.01 eV at 0 and +0.17 eV at −1. HSE06 wasn't run in that cell, and its energies at those charges are given the same changes. A still larger cell might move a level by up to as much again, either way. Any other charge takes the change of the nearest one that was repeated without a trapped carrier. Where its own hole is spread and not trapped, that state takes the change of the one without it.", "As the Fermi level rises through the gap, the defect's charge goes from +2 to +1, then 0, then −1. (+2/+1) lies 0.27 eV above the valence-band top and 2.03 eV below the conduction-band bottom. (+1/0) lies 0.52 eV above the valence-band top and 1.79 eV below the conduction-band bottom. (0/−1) lies 1.05 eV above the valence-band top and 1.25 eV below the conduction-band bottom.", "Counting from the valence-band top, the study from r²SCAN's energies, in the same gap, has (0/−1) at 1.18 eV. That study's energy at a charge of 0 isn't plain r²SCAN's, whose self-interaction tends to spread a carrier. The trapped hole's energy is taken from its orbital, as calculated in the same structure without that carrier.", "At a charge of −1, it has 4 P at 2.87 to 2.92 Å, where Al had 4 P at 2.37 Å, and lies 0.4 Å off the site, and 2 P atoms have moved 0.7 Å away from the defect's site. At a charge of 0, with one unpaired electron and 51% of the atoms' spin on one P, it has 4 P at 2.86 to 2.89 Å, where Al had 4 P at 2.37 Å, and lies 0.5 Å off the site, and one P atom has moved 1.0 Å away from the defect's site. At a charge of +1, it has 4 P at 2.84 to 2.99 Å, where Al had 4 P at 2.37 Å, and lies 0.8 Å off the site, and 2 P atoms have moved 0.8 to 0.9 Å away from the defect's site. At a charge of +2, with one unpaired electron and 56% of the atoms' spin on one P, it has 4 P at 2.95 to 3.02 Å, 1 Ga at 3.42 Å and 1 Al at 3.52 Å, where Al had 4 P at 2.37 Å, and lies 0.8 Å off the site, and one P atom has moved 1.2 Å away from the defect's site, and two P have formed a bond of 2.26 Å.", "The defect's own relaxation in HSE06 gained 0.03 eV at +3, 0.02 eV at +2, 0.20 eV at +1, 0.01 eV at 0 and 0.01 eV at −1. With self-interaction taken out, the study in r²SCAN traps a hole 1.18 eV from the valence-band top, at a charge of 0. Methods can differ by half an eV or more on such a carrier, even on one structure.", "At a charge of 0 the defect can capture an electron from the conduction-band bottom, which frees 1.25 eV. The atoms then move, by 5.4 amu^½ Å in mass-weighted distance, and give 0.25 eV to phonons, so the emission peaks at 1.00 eV. That relaxation includes its change of +0.04 eV from the first supercell to the larger one in r²SCAN, since that cell changed the two charges' energies unequally. Of the first supercell's 0.21 eV, 0.04 eV is the correction for the cell's size, mostly for the ions' polarisation beyond it. The motion and its forces are only those within the cell. By the forces that set off that motion, the phonons' mean energy is 36 meV. That makes the band 0.22 eV wide at half its height in the cold, and 0.29 eV at 300 K. The two states' parabolas cross 1.0 eV up, which is the classical barrier to capture without light. Any error in HSE06's gap passes into these energies. Stiff modes rule the phonons' mean energy, and far softer ones the atoms' motion, so that Huang–Rhys factor can't be trusted. This hybrid's light, as it's calculated here, wasn't checked against measurement.", "That near the valence-band top, and at so high a charge, (+2/+1) may not lie in the gap at all, given the error of the correction for the cell's size.", "No starting structure put a second hole into the first one's distortion, so a state with two may lie lower than any here, which would deepen its level or add one.", "The search can miss holes that are trapped on separate anions, and the hybrid was given a further start for them only where its notes say so, on one choice of atoms. So a state with several holes may lie lower than any here, by some tenths of an eV or more, which would move or add levels on the valence band's side.", "This Ba has no valence electron left to give once the defect's charge is −1, so at +1 the further holes are on the host's atoms."], "on DD-RSH-CAM": ["Our DFT code then relaxed the perfect cell and six of the defect's structures in DD-RSH-CAM, on the same lattice. The perfect cell's atoms moved by up to 0.01 Å, which gained 0.01 eV, and the defect's structures were given the same moves beforehand. The valence-band top and the gap of 2.46 eV are DD-RSH-CAM's by our DFT code for the crystal's own cell, whose atoms were relaxed likewise, but on a k-mesh and with its symmetry kept. That widened the gap by 0.01 eV. DD-RSH-CAM's share of exact exchange falls from 100% at short range to 13% at long range, which is the inverse of the crystal's electronic permittivity, and is half way between at 0.4 Å.", "At each structure's end our DFT code searched for a lower electronic state, with the net spin free. The atoms were held in that search, so it can miss a state that is lower only once they have moved. At a charge of +1 the state that counts is that search's, with opposed moments and no net spin, and lies 0.16 eV below the state with no net spin from which the search began, which is part of its gain on relaxing.", "With r²SCAN, VASP also relaxed the states that are stable or nearly so in a larger supercell, of 96 atoms whose images lie 13.4 Å apart, and corrected them likewise. That changed their energies by +0.05 eV at +2, −0.09 eV at +1, +0.01 eV at 0 and +0.17 eV at −1. DD-RSH-CAM wasn't run in that cell, and its energies at those charges are given the same changes. A still larger cell might move a level by up to as much again, either way. Any other charge takes the change of the nearest one that was repeated without a trapped carrier. Where its own hole is spread and not trapped, that state takes the change of the one without it.", "As the Fermi level rises through the gap, the defect's charge goes from +2 to +1, then 0, then −1. (+2/+1) lies 0.36 eV above the valence-band top and 2.10 eV below the conduction-band bottom. (+1/0) lies 0.64 eV above the valence-band top and 1.82 eV below the conduction-band bottom. (0/−1) lies 1.18 eV above the valence-band top and 1.28 eV below the conduction-band bottom.", "Counting from the valence-band top, the study from r²SCAN's energies, in HSE06's gap of 2.3 eV, has (0/−1) at 1.18 eV. That puts (0/−1) 1.12 eV below HSE06's conduction-band bottom. That study's energy at a charge of 0 isn't plain r²SCAN's, whose self-interaction tends to spread a carrier. The trapped hole's energy is taken from its orbital, as calculated in the same structure without that carrier.", "At a charge of −1, it has 4 P at 2.87 to 2.93 Å, where Al had 4 P at 2.37 Å, and lies 0.4 Å off the site, and 2 P atoms have moved 0.7 Å away from the defect's site. At a charge of 0, with one unpaired electron and 57% of the atoms' spin on two P, it has 4 P at 2.82 to 2.98 Å, where Al had 4 P at 2.37 Å, and lies 0.7 Å off the site, and 2 P atoms have moved 0.8 Å away from the defect's site. At a charge of +1, it has 4 P at 2.84 to 2.99 Å, where Al had 4 P at 2.37 Å, and lies 0.8 Å off the site, and 2 P atoms have moved 0.8 to 0.9 Å away from the defect's site. At a charge of +2, with one unpaired electron and 56% of the atoms' spin on one P, it has 4 P at 2.95 to 3.02 Å, 1 Ga at 3.42 Å and 1 Al at 3.52 Å, where Al had 4 P at 2.37 Å, and lies 0.9 Å off the site, and one P atom has moved 1.2 Å away from the defect's site, and two P have formed a bond of 2.25 Å.", "The defect's own relaxation in DD-RSH-CAM gained 0.03 eV at +3, 0.02 eV at +2, 0.18 eV at +1, 0.01 eV at 0 and 0.01 eV at −1. With self-interaction taken out, the study in r²SCAN traps a hole 1.18 eV from the valence-band top, at a charge of 0. Methods can differ by half an eV or more on such a carrier, even on one structure.", "At a charge of 0 the defect can capture an electron from the conduction-band bottom, which frees 1.28 eV. The atoms then move, by 4.3 amu^½ Å in mass-weighted distance, and give 0.26 eV to phonons, so the emission peaks at 1.02 eV. That relaxation includes its change of +0.04 eV from the first supercell to the larger one in r²SCAN, since that cell changed the two charges' energies unequally. Of the first supercell's 0.22 eV, 0.03 eV is the correction for the cell's size, mostly for the ions' polarisation beyond it. The motion and its forces are only those within the cell. By the forces that set off that motion, the phonons' mean energy is 28 meV, and so the Huang–Rhys factor is 9.1. That makes the band 0.20 eV wide at half its height in the cold, and 0.29 eV at 300 K. The two states' parabolas cross 1.0 eV up, which is the classical barrier to capture without light. Any error in DD-RSH-CAM's gap passes into these energies. Stiff modes rule the phonons' mean energy, so the Huang–Rhys factor is a lower bound. This hybrid's light, as it's calculated here, wasn't checked against measurement.", "No starting structure put a second hole into the first one's distortion, so a state with two may lie lower than any here, which would deepen its level or add one.", "The search can miss holes that are trapped on separate anions, and the hybrid was given a further start for them only where its notes say so, on one choice of atoms. So a state with several holes may lie lower than any here, by some tenths of an eV or more, which would move or add levels on the valence band's side.", "This Ba has no valence electron left to give once the defect's charge is −1, so at +1 the further holes are on the host's atoms."]}, "run_times": ["HSE06 single point, with a search for lower states, in our DFT code, 2 runs (48 atoms): 61 to 81 s each on 8 vCPUs (AMD EPYC, Intel Xeon).", "HSE06 relaxation, with a search for lower states, in our DFT code, 7 runs (48 atoms): 26 to 321 s each on 8 vCPUs (AMD EPYC, Intel Xeon).", "HSE06 band edges of the host in our DFT code (8 atoms): 6 s on 16 vCPUs (AMD EPYC).", "HSE06 relaxation of the host's own cell in our DFT code (8 atoms): 13 s on 8 vCPUs (AMD EPYC).", "HSE06 band edges of the host in our DFT code (8 atoms): 11 s on 8 vCPUs (AMD EPYC).", "DD-RSH-CAM single point, with a search for lower states, in our DFT code, 2 runs (48 atoms): 70 to 102 s each on 8 vCPUs (AMD EPYC, Intel Xeon).", "DD-RSH-CAM relaxation, with a search for lower states, in our DFT code, 7 runs (48 atoms): 40 to 458 s each on 8 vCPUs (AMD EPYC, Intel Xeon).", "DD-RSH-CAM band edges of the host in our DFT code (8 atoms): 5 s on 16 vCPUs (AMD EPYC).", "DD-RSH-CAM relaxation of the host's own cell in our DFT code (8 atoms): 17 s on 8 vCPUs (AMD EPYC).", "DD-RSH-CAM band edges of the host in our DFT code (8 atoms): 25 s on 8 vCPUs (Intel Xeon).", "HSE06 single point of a reference in our DFT code, 2 runs (1 atoms): 9 to 11 s each on 8 vCPUs (AMD EPYC).", "r²SCAN single point, with a search for lower states, in our DFT code, 3 runs (48 atoms): 26 to 69 s each on 8 vCPUs (AMD EPYC, Intel Xeon).", "r²SCAN single point of a reference in our DFT code, 2 runs (1 atoms): 6 to 7 s each on 8 vCPUs (Intel Xeon)."]}